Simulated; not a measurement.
{"formula": "Na2ReBr6", "space_group": "R-3", "property": "magnetic ground state among collinear orders", "method": {"name": "r²SCAN+rVV10", "program": "dft", "known_error": "On insulators without a U in our tests, it told rightly whether a magnet has a net moment or is an antiferromagnet in 124 of 135, missed measured ordered moments by 0.4 μB on average, and gave an order to 9 of 22 that really have none. Its competing phases and elements may have used any of our builds. Put on one zero, their energies agreed within 0.13 meV per atom in nine of ten, but about one magnetic run in fifty ended in another state."}, "notes": ["The moments are spins alone, and a site's is that within a sphere whose radius is about 0.4 of its atom's shortest bond. That holds only a third to three quarters of a 4d or 5d ion's spin.", "The values with spin–orbit coupling rest on a further run, with no atom moved and the spins started along c. All the others leave it out.", "Without a U, the gap in r²SCAN+rVV10 of a compound with moments on an open d shell can be several times too narrow.", "With spin–orbit coupling a gap in r²SCAN+rVV10 is usually too narrow, so it needn't be nearer the real one than the gap without.", "The magnetic orders were compared without spin–orbit coupling, which is strong on Re, and can change which is lowest."], "caution": "Some of these results are doubtful; see the notes after them.", "values": {"magnetic_order": "antiferromagnetic", "kind_of_order_is_decided_in_this_method": true, "net_moment_μB_per_formula_unit": 0.0, "site_moments_μB": {"Re": [1.99, -1.99], "Br": [0.03, -0.03]}, "with_spin_orbit": {"sizes_of_spin_moments_μB": {"Re": 1.94}}, "without_it_on_the_same_k_points": {"sizes_of_spin_moments_μB": {"Re": 1.99}}, "list_of_orders": [{"order": "the ground state's order (spins opposed in 2/3 of the Re–Re pairs at 7.03 Å and 2/3 at 7.22 Å)", "energy_meV_per_magnetic_atom": -9.0}, {"order": "spins opposed in 2/3 of the Re–Re pairs at 7.03 Å and 1/3 at 7.22 Å", "energy_meV_per_magnetic_atom": -7.5}, {"order": "spins opposed in none of the Re–Re pairs at 7.03 Å and all at 7.22 Å", "energy_meV_per_magnetic_atom": -4.8}, {"order": "parallel spins", "energy_meV_per_magnetic_atom": 0}]}, "structure": {"cell": {"a": 7.028, "c": 17.907}, "sites": [["Na", "6c", 0, 0, 0.3163], ["Re", "3a", 0, 0, 0], ["Br", "18f", 0.0315, 0.3059, 0.0826]], "relaxed_in": "r²SCAN+rVV10", "starting_structure": "a calculated one, made by putting other elements into a structure from the Materials Project or the Crystallography Open Database and relaxing it with the learned potential PET-OMat"}, "ground_state": {"method": "r²SCAN+rVV10", "program": "dft", "energy_above_hull_meV_per_atom": 0}, "notes_on_the_results": {"notes": ["By their coarse meshes of k-points, the list's energies can be several meV off.", "Spins are opposed in 2/3 of the Re–Re pairs at 7.03 Å and in 2/3 at 7.22 Å. The spins form alternating (012) layers, 5.0 Å apart. With its spins parallel, the net moment is 3.00 μB per formula unit, which counts the spin outside the spheres too.", "This is the lowest state found from nine collinear starts. The list's distances and energies, per Re, are from rougher runs with fewer k-points, on the structure relaxed from parallel spins. With the two compared states relaxed and with the full k-points, this state lies 9.1 meV per Re below parallel spins. The list leaves out the state without moments, which lies at +1355."]}}